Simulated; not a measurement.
{"material": "amorphous Si₇₉B₂₁ oxynitride with 24% N", "nominal_atomic_percent": {"B": 7.8, "N": 15.08, "O": 47.77, "Si": 29.35}, "how_its_cells_were_made": "The learned potential PET-MAD-S 1.6 cooled 6 melts of about 100 atoms (starting temperature 4000 to 4500 K) at 110 to 120 K/ps, with its pressure corrected to DFT's, to 45% of their starting temperature, and then to 300 K in a few ps. VASP, in r²SCAN+rVV10 without spin, then relaxed each glass's atoms and volume at 0 K. Springs kept the hot anions from pairing. So fast a quench leaves more disorder than a real glass has, and the composition may really crystallise or unmix.", "caution": "Some of these results are doubtful; see the notes after them.", "cell": "Number 1 of 6. One cell's values scatter about the glass's.", "atoms_in_the_cell": {"B": 8, "N": 16, "O": 50, "Si": 31}, "structure": {"method": "A learned potential's quench, last relaxed in r²SCAN+rVV10 by our DFT code.", "cubic_cell_side_angstrom": 11.355, "positions_angstrom": {"B": [[9.15, 3.33, 0.78], [0.05, 4.0, 6.17], [4.02, 7.31, 7.12], [0.19, 3.3, 1.63], [5.48, 9.66, 3.14], [10.39, 1.2, 1.2], [7.77, 4.53, 0.13], [8.89, 8.35, 5.89]], "N": [[7.26, 4.62, 9.96], [1.81, 8.4, 4.35], [6.87, 5.69, 0.76], [5.23, 9.92, 1.68], [0.91, 3.58, 7.18], [4.41, 7.12, 1.33], [3.13, 8.48, 10.7], [8.19, 7.77, 5.01], [3.45, 8.19, 6.17], [2.32, 9.25, 1.76], [6.5, 2.21, 3.32], [7.74, 2.99, 0.74], [4.18, 0.34, 9.86], [2.53, 5.52, 10.98], [4.45, 8.77, 3.55], [10.32, 2.58, 1.23]], "O": [[5.11, 6.51, 6.88], [5.72, 2.41, 9.78], [9.11, 7.03, 2.54], [7.44, 5.04, 6.48], [0.42, 3.89, 4.8], [11.01, 10.56, 8.22], [1.81, 1.54, 4.7], [6.57, 10.16, 3.77], [10.3, 8.13, 9.04], [0.55, 4.47, 1.04], [10.47, 11.34, 1.1], [6.76, 1.19, 5.87], [9.55, 9.03, 6.76], [9.57, 8.11, 0.29], [10.11, 4.58, 6.32], [0.67, 10.72, 3.71], [10.73, 1.78, 8.49], [9.21, 4.6, 0.3], [8.53, 2.86, 5.19], [1.87, 1.47, 8.89], [5.53, 4.16, 7.94], [8.53, 0.52, 4.0], [11.19, 8.61, 2.39], [1.89, 10.99, 10.94], [4.93, 4.36, 11.2], [8.85, 0.36, 7.3], [11.28, 6.28, 10.52], [3.37, 7.39, 8.35], [0.73, 8.42, 7.02], [3.25, 2.55, 11.13], [0.99, 2.73, 2.56], [5.45, 1.29, 0.76], [1.92, 10.57, 5.99], [5.0, 6.62, 10.14], [5.15, 4.43, 5.29], [6.41, 0.09, 8.15], [0.82, 3.69, 9.93], [8.76, 9.59, 2.41], [3.58, 6.25, 4.22], [11.08, 0.61, 5.99], [7.37, 0.25, 1.64], [5.02, 9.34, 8.83], [8.51, 5.19, 4.15], [0.54, 8.81, 10.97], [4.98, 4.79, 2.61], [6.55, 6.8, 3.2], [2.99, 3.71, 3.93], [2.53, 10.07, 8.62], [6.47, 10.65, 10.64], [7.61, 2.49, 8.09]], "Si": [[10.8, 9.02, 7.8], [6.04, 5.52, 10.67], [4.19, 4.76, 4.04], [1.89, 8.94, 6.0], [3.45, 7.81, 4.51], [6.63, 3.45, 8.92], [1.14, 9.28, 3.07], [1.01, 0.21, 5.08], [0.79, 5.0, 10.88], [3.4, 4.13, 11.12], [7.52, 1.78, 4.55], [3.5, 8.83, 9.07], [5.54, 10.79, 9.29], [6.07, 11.01, 0.78], [3.97, 8.71, 1.89], [10.44, 0.56, 7.49], [9.68, 8.37, 1.89], [5.82, 5.07, 6.62], [2.49, 0.12, 9.49], [8.09, 6.69, 3.75], [7.41, 1.06, 7.33], [1.9, 9.45, 0.11], [7.91, 10.75, 3.06], [1.55, 3.01, 4.08], [3.71, 6.92, 11.13], [8.69, 4.43, 5.57], [10.72, 7.8, 10.56], [0.74, 2.72, 8.53], [4.63, 1.73, 10.68], [6.85, 2.05, 1.77], [5.76, 6.09, 1.99]]}}, "density": {"method": "The volume that VASP's r²SCAN+rVV10 gave after the learned potential's quench.", "known_error": "It was 4% from the measured density (root mean square) in 45 oxide glasses and dense films.", "g_per_cm3": 2.25}, "thermal_conductivity": {"method": "Calculated by the harmonic theory of Allen and Feldman, in r²SCAN+rVV10 without spin, by our plane-wave PAW DFT code. That relaxed the cell's atoms again at its volume, to 0.003 eV/Å, and found its force constants by perturbation theory, at 500 eV and Γ. They were interpolated to 4×4×4 wavevectors, with the long-ranged forces of the Born charges. A mode's diffusivity sums its couplings to the others by the heat flux, and we gave that sum's delta function a Gaussian's standard deviation of 1.6 meV, which is four spacings of the lower half of the modes. The modes have Bose–Einstein statistics, and the structure is frozen at every temperature. Anharmonicity, the long free paths of sound waves, any electrons' heat and a film's interfaces are left out.", "known_error": "It usually reads low, and it failed its check on films. For about 55 bulk oxide glasses at room temperature, it gave a median 0.8 of the measured value, and 0.65 to 1.1 for eight in ten. About a quarter of those were measured as diffusivities, which we multiplied by our own heat capacities. For 19 oxide and nitride films the median was 0.8 too, but that range was 0.5 to 1.6, and it predicted the changes between one laboratory's films no better than assuming none. In–Zn and In–Ga–Zn oxides read 0.45 to 0.75, and no oxide of Hf or Zr could be checked. Other temperatures are nearly unchecked, and the cold values can be much lower still, as Si₃N₄'s was at 100 K.", "at_300_k_w_per_m_k": 0.915, "along_x_y_and_z_at_300_k_w_per_m_k": [0.895, 0.95, 0.9], "by_temperature_w_per_m_k": {"100 K": 0.427, "150 K": 0.613, "200 K": 0.746, "250 K": 0.842, "300 K": 0.915, "400 K": 1.01, "500 K": 1.08, "600 K": 1.12}}, "dielectric_response": {"method": "Perturbation theory in r²SCAN+rVV10 by our DFT code, on a shifted 2×2×2 mesh, with the ions' part from the harmonic modes at Γ. One soft mode can dominate that part in a cell.", "known_error": "These weren't themselves checked against measurements. In 356 oxide cells both constants were a median 2% above those of a method in VASP, whose static constant erred by about 25% against measured oxides. That one was 1.6 to 1.8 times too high for five of nine films with much La or Zr, and only 0.4 to 0.6 of the four highest measured constants, those of Nb₂O₅, SrTa₂O₆, LaLuO₃ and a bismuth borate.", "electronic_dielectric_constant": 2.46, "static_dielectric_constant": 4.56, "mean_born_charges_e": {"B": 1.98, "N": -1.94, "O": -1.69, "Si": 3.21}}, "notes_on_the_results": {"caution": ["In this cell, as last relaxed in r²SCAN+rVV10 by our DFT code, boron has only two neighbours within 2 Å at 2 of 8 sites. The learned potential's fast quench often leaves such atoms, which a real glass needn't have. In r²SCAN+rVV10, cells with them typically have a harmonic mode at 1,800 to 2,100 cm⁻¹, which cells without them lack."]}, "run_times": ["r²SCAN+rVV10 relaxation, perturbation theory with a field and Allen–Feldman sums in our DFT code (105 atoms): 461 s on 16 vCPUs (AMD EPYC)."]}